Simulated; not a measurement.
{"formula": "SrCaZnSi3", "space_group": "Fmmm", "property": "orbital make-up of the electronic states", "method": {"name": "r²SCAN, with Löwdin's projections of the states", "program": "our DFT code", "known_error": "In our tests on 61 crystals, our DFT code and VASP agreed within 0.05 eV on a centre and 1 point on a share nine times in ten, but another choice of orbitals often changes a share by 10 to 60% of itself, and typically moves a centre by 0.1 eV, or by 0.3 for an early metal's d and 0.7 for a metal's p."}, "notes": ["Our DFT code projects the states on free atoms' orbitals, made orthogonal by Löwdin's method, and our own script averages over energy, so counts and shares are approximate.", "A shell's centre is the mean energy of the middle 80% of its filled states, over all its element's atoms, and its marks are the means around their 10% and 90% points. Its count includes its share of the bonds, so a formally empty shell has one too.", "In our tests against measurement (in arXiv:1505.05245 and arXiv:2007.11150), r²SCAN put the d states of Zn and Cd 1.6 to 3.2 eV too high.", "Energies are from the Fermi level, and states are counted down to −17 eV. A shell may have gaps between its marks, so its centre is a mean and needn't be a level. Weight in a distant band can pull a mark far out, and the centre too.", "Densities of states are of both spins, and are converged to about 5%, except beside narrow peaks and in dips. Those at the Fermi level are averaged over about 0.1 eV, so beside a steep edge they take in its tail.", "The rest of the states lies in shells that aren't named, such as most elements' outer s, or in no orbital, as between the atoms. Most metals' empty p shells aren't projected on, so their neighbours' counts and shares take in part of that weight.", "The empty d shells of Sr and Ca are projected on for the shares, and not for the counts.", "The d shells of Sr and Ca are wide enough to take in part of the neighbours' states, so their weight at the Fermi level can be too high."], "values": {"filled_shells": {"Zn 3d": {"electrons_per_atom": 9.9, "centre_eV": -8.2, "lower_mark_eV": -8.6, "upper_mark_eV": -7.8}, "Si 3p": {"electrons_per_atom": 3.6, "centre_eV": -3.49, "lower_mark_eV": -7.6, "upper_mark_eV": -1.2}}, "states_at_the_fermi_level_per_eV_per_atom": 0.38, "mean_states_per_eV_per_atom_in_ranges_from_the_fermi_level": {"−1.5 to 0 eV": 0.26, "−0.3 to 0 eV": 0.3, "0 to 0.3 eV": 0.39, "0 to 1.5 eV": 0.42}, "shares_at_the_fermi_level_percent": {"Sr 4d": 33, "Si 3p": 27, "Ca 3d": 21, "Zn 3d": 1, "the rest": 18}, "states_at_the_fermi_level_per_eV_per_atom_of_its_element": {"Sr 4d": 0.75, "Ca 3d": 0.47, "Zn 3d": 0.012, "Si 3p": 0.21}}, "structure": {"cell": {"a": 8.182, "b": 9.069, "c": 14.193}, "sites": [["Sr", "8f", 0.25, 0.25, 0.25], ["Ca", "8h", 0, 0.2433, 0], ["Zn", "8i", 0, 0, 0.3347], ["Si", "8i", 0, 0, 0.1644], ["Si", "16n", 0.249, 0, 0.4179]], "relaxed_in": "r²SCAN", "starting_structure": "a calculated one, made by putting other elements into a structure from the Materials Project or the Crystallography Open Database and relaxing it with the learned potential PET-OMat"}, "ground_state": {"method": "r²SCAN", "program": "our DFT code", "energy_above_hull_meV_per_atom": 10, "magnetic_order": "none"}, "notes_on_the_results": {"notes": ["Within 1.5 eV of the Fermi level the density of states, per eV and atom and averaged over about 0.1 eV, is highest (0.61) at +1.40 eV. Within 1.5 eV of the Fermi level it is lowest (0.14) at −0.70 eV.", "The remaining notes are on the crystal's structure and ground state.", "The crystal's relaxation began in space group C2/m with 12 atoms in the primitive cell, and ended within 0.03 Å of the higher symmetry of space group Fmmm."]}, "run_times": {"this_property": ["Our DFT code, r²SCAN single point with density of states, 2 runs (12 atoms, 7×7×7 k-mesh, 12×12×12 k-mesh for the density of states): 54 to 57 s each on 16 vCPUs (AMD EPYC).", "Of these, the runs added for the analysis of the shells (methods run: r²SCAN) used 14 vCPU-minutes.", "Of these, the runs added for the analysis of the Fermi level (methods run: r²SCAN) used 15 vCPU-minutes.", "A calculation may also rest on runs that weren't added for it."]}}